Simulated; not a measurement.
{"formula": "YIrSn", "space_group": "Pnma", "property": "Raman spectrum", "method": {"name": "harmonic modes at Γ, from force constants by perturbation theory in r²SCAN", "program": "The DFT code, with our own scripts for the modes and their symmetries", "known_error": "In our tests on 8 metals, half of 23 measured Raman lines were met within 2.1%, but three were 13 to 15% off."}, "notes": ["The lines' areas aren't calculated.", "The k-points can move a metal's low modes far: in our tests a denser mesh raised one by half in one metal, and made a large imaginary one real in another.", "The values leave out spin–orbit coupling."], "caution": "Some of these results are doubtful; see the notes after them.", "structure": {"cell": {"a": 6.998, "b": 4.549, "c": 7.995}, "sites": [["Y", "4c", 0.0204, 0.25, 0.1888], ["Ir", "4c", 0.2705, 0.25, 0.8973], ["Sn", "4c", 0.1654, 0.25, 0.5739]], "relaxed_in": "r²SCAN", "starting_structure": "a calculated one from the Materials Project"}, "values": {"lines_allowed_by_symmetry": 18, "strongest_line_cm-1": null, "strongest_line_percent_of_area": null, "strongest_line_efficiency_1e-9_per_cm_per_sr": null, "total_efficiency_1e-9_per_cm_per_sr": null, "lines": [{"frequency_cm-1": 51, "symmetry": "Ag", "kinetic_energy_and_motion": "Ir 58%, Sn 28%"}, {"frequency_cm-1": 73, "symmetry": "B1g", "kinetic_energy_and_motion": "Ir 57%, Sn 27%, Y 16%"}, {"frequency_cm-1": 76, "symmetry": "Ag", "kinetic_energy_and_motion": "Ir 78%, Sn 18%"}, {"frequency_cm-1": 77, "symmetry": "B3g", "kinetic_energy_and_motion": "Ir 75%, Sn 25%"}, {"frequency_cm-1": 106, "symmetry": "B2g", "kinetic_energy_and_motion": "Ir 56%, Sn 24%, Y 20%"}, {"frequency_cm-1": 108, "symmetry": "B2g", "kinetic_energy_and_motion": "Ir 77%, Sn 17%"}, {"frequency_cm-1": 115, "symmetry": "Ag", "kinetic_energy_and_motion": "Y 65%, Sn 18%, Ir 17%"}, {"frequency_cm-1": 117, "symmetry": "B1g", "kinetic_energy_and_motion": "Y 63%, Ir 32%"}, {"frequency_cm-1": 119, "symmetry": "Ag", "kinetic_energy_and_motion": "Y 61%, Sn 20%, Ir 19%"}, {"frequency_cm-1": 136, "symmetry": "B3g", "kinetic_energy_and_motion": "Y 95%"}, {"frequency_cm-1": 137, "symmetry": "B2g", "kinetic_energy_and_motion": "Ir 46%, Y 36%, Sn 18%"}, {"frequency_cm-1": 148, "symmetry": "B2g", "kinetic_energy_and_motion": "Sn 82%, Ir 16%"}, {"frequency_cm-1": 162, "symmetry": "B2g", "kinetic_energy_and_motion": "Y 92%"}, {"frequency_cm-1": 174, "symmetry": "Ag", "kinetic_energy_and_motion": "Sn 47%, Y 44%"}, {"frequency_cm-1": 177, "symmetry": "B3g", "kinetic_energy_and_motion": "Sn 72%, Ir 23%"}, {"frequency_cm-1": 183, "symmetry": "Ag", "kinetic_energy_and_motion": "Sn 69%, Ir 19%"}, {"frequency_cm-1": 187, "symmetry": "B1g", "kinetic_energy_and_motion": "Sn 68%, Y 22%"}, {"frequency_cm-1": 196, "symmetry": "B2g", "kinetic_energy_and_motion": "Sn 55%, Y 44%"}], "optical_modes_by_where_symmetry_allows_them": {"Raman": "6Ag + 3B1g + 6B2g + 3B3g", "infrared": "5B1u + 2B2u + 5B3u", "neither Raman nor infrared": "3Au"}}, "ground_state": {"method": "r²SCAN", "program": "dft", "energy_above_hull_meV_per_atom": 0, "magnetic_order": "none"}, "notes_on_the_results": {"notes": ["In r²SCAN the crystal has no gap, so any laser would be in resonance.", "A separate calculation of its harmonic spectrum, by frozen waves, found no imaginary mode at its own wavevectors."]}, "run_times": {"this_property": ["r²SCAN DFPT Γ-point phonons with their ground state (12 atoms, 360 k-points): 22 min on 16 vCPUs (AMD EPYC)."]}}